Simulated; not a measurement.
{"formula": "Cs2PuCl4F2", "space_group": "C2/m", "property": "refractive index and optical absorption", "method": {"name": "r²SCAN+rVV10 by independent particles, moved to HSE06's gap, without excitons, local fields, phonons or spin–orbit coupling", "program": "dft", "known_error": "We have no test on magnets, and in our tests on 54 other crystals with direct gaps over 1.2 eV, it missed the refractive index measured below the gap by 3% on average."}, "notes": ["Spin–orbit coupling, which is left out, splits a partly filled f shell, and may change the gap and this spectrum markedly.", "The onsets share the error of HSE06's gap. We have no test on such magnets, and in our tests on four magnetic dioxides of actinides HSE06 missed the measured gap by 0.3 eV on average.", "Coordinates of k are in the reciprocal axes of the conventional cell.", "The remaining notes are on the crystal's structure and ground state.", "A partly filled 5f shell has several states in r²SCAN, and a calculation can end in one that is up to 0.1 eV per atom above the lowest, with another gap and another ranking of the magnetic orders.", "r²SCAN puts the filled 5f levels of plutonium too high and the empty ones too low, so the real gap may be much wider than r²SCAN's, as it was by 1.5 to 2 eV in our tests of three dioxides.", "With spin–orbit coupling a gap in r²SCAN+rVV10 is usually too narrow, so it needn't be nearer the real one than the gap without.", "r²SCAN+rVV10 can choose the wrong magnetic order, or give one to a crystal that really has none."], "caution": "Some of these results are doubtful; see the notes after them.", "structure": {"cell": {"a": 11.851, "b": 7.609, "c": 5.807, "beta": 99.82}, "sites": [["Cs", "4i", 0.3341, 0, 0.6776], ["Pu", "2a", 0, 0, 0], ["Cl", "8j", 0.099, 0.2537, 0.7983], ["F", "4i", 0.1397, 0, 0.2732]], "relaxed_in": "r²SCAN+rVV10", "starting_structure": "a calculated one, made by putting other elements into a structure from the Materials Project or the Crystallography Open Database and relaxing it with the learned potential PET-OMat"}, "values": {"refractive_index_at_long_wavelengths": 1.68, "electronic_permittivity": 2.81, "refractive_index_at_589_nm": 1.7, "refractive_index_at_589_nm_by_polarisation": {"at 48° from c": 1.65, "at 38° from a": 1.71, "along b": 1.74}, "birefringence_at_long_wavelengths": 0.083, "birefringence_at_589_nm": 0.097, "abbe_number": 38, "onset_of_direct_absorption_at_1_per_μm_eV": 3.33, "onset_above_band_gap_eV": 0.18, "onset_of_direct_absorption_at_10_per_μm_eV": 5.86, "direct_absorption_at_589_nm_per_μm": 0, "efficiency_of_an_ideal_solar_cell_0.5_μm_thick_by_direct_absorption_percent": 0.9}, "ground_state": {"method": "r²SCAN+rVV10", "program": "dft", "energy_above_hull_meV_per_atom": 38, "magnetic_order": "ferromagnetic", "kind_of_order_is_decided_in_this_method": false}, "notes_on_the_results": {"notes": ["Every transition is moved up by 1.67 eV, which makes the least direct gap 3.24 eV, as in HSE06. The band gap in HSE06 is 3.15 eV, and without phonons nothing is absorbed between the two.", "The transition across r²SCAN+rVV10's least direct gap, at the zone-boundary point k = (0.5, 0.5, 0), is forbidden or nearly so: its Kane energy 2|p|²/m is under 0.01 eV. No transition at that point up to 3.0 eV higher has a mean Kane energy of 1 eV.", "Some polarisation reaches 1 per μm at 3.28 eV, but from 3.49 to 4.31 eV none does, and only at 4.51 eV do they all. The first polarisation lies along b and the last at 35° from a, 90° apart. In between, the strongest absorption falls back to 0.00 per μm, at 4.08 eV.", "Up to 10 eV, the mean ε₂, smoothed by 0.1 eV, has peaks of 0.43 at 4.6 eV, 1.5 at 6.2 eV, 1.4 at 7.2 eV and 2.2 at 8.0 eV.", "Sunlight (AM1.5G) offers 1.2 mA/cm² above the band gap of 3.15 eV, of which a film 500 nm thick on a mirror, with no reflection at its front, absorbs 0.3 by direct transitions. With only the radiative loss of a perfect absorber with that gap, a film's efficiency would be 0.9%. That is as uncertain as the absorption near the edge.", "The shift exceeds the gap that it corrects, so the strength of the absorption near the edge is uncertain. Where that absorption is strong, the index is uncertain too, even at long wavelengths. In a magnet one shift for all transitions is crude, and those within an ion's own shell, which colour many such crystals, are missing. With Pu, spin–orbit coupling could lower the edge by anything from almost nothing to about 1.2 eV, and no value from this spectrum is corrected for that. If p, d or f levels of Pu form a band edge, spin–orbit coupling mixes them, which can brighten a weak or forbidden transition, though not one that parity forbids, and can shrink the spread between polarisations. r²SCAN+rVV10 misplaces the f levels of Pu, so the transitions from or to them are unreliable.", "A weaker band lies below the main absorption, and the onset at 1 per μm may be either's.", "The remaining notes are on the crystal's structure and ground state.", "The ground state's moments on plutonium are the spins alone, without the orbital moments that spin–orbit coupling brings. The real moments on plutonium, and their order, may be quite different, or they may vanish.", "The magnetic order is undecided, since the lowest states are too close to rank with confidence."]}, "run_times": {"this_property": ["HSE06 single point with band energies, 2 runs (9 atoms, 36 k-points, bands at 4 k-points, spin-polarised): 2.2 to 3.5 min each on 16 vCPUs.", "PBEsol+U single point, 2 runs (9 atoms, 12 k-points, spin-polarised): 9 to 14 s each on 4 vCPUs (Intel Xeon).", "PBEsol+U search for the lowest filling of the orbitals (9 atoms, 12 k-points, spin-polarised, light settings): 38 s on 4 vCPUs (Intel Xeon).", "r²SCAN+rVV10 single point with independent-particle optics, 2 runs (9 atoms, 196 k-points, spin-polarised): 94 s (1 k-point for the optics, 30 empty bands) and 3.3 min (59 empty bands, k·p interpolation between the k-points) on 16 vCPUs.", "Together these used 2.9 vCPU-hours."]}}